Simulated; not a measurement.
{"formula": "C14H10O5", "space_group": "C2/c", "property": "effective masses", "method": {"name": "r²SCAN+rVV10 without spin–orbit coupling or phonons, as the bare bands' conductivity masses, averaged over each edge's carriers at 300 K", "program": "The DFT code and BoltzTraP2 26.3.1"}, "notes": ["A carrier's mass is the harmonic mean over directions.", "The distance to the next band is the least at one k-point, among the states within 0.1 eV of the edge.", "A density-of-states mass gives the effective density of states at 300 K, and can lie under the conductivity mass where a band isn't parabolic.", "Values are capped at 50 mₑ. A heavier mass is only rough, and the interpolation's noise can make it far too light.", "Coordinates of k are in the reciprocal axes of the conventional cell.", "The remaining notes are on the crystal's structure and ground state.", "In a crystal of molecules, the gap in r²SCAN+rVV10 was typically 35 to 45% narrower than by G₀W₀ in our tests."], "values": {"electron_mass_mₑ": 5.0, "electron_masses_by_direction_mₑ": {"along b": 2.9, "along c": 4.1, "normal to the bc plane": "over 50"}, "electron_density_of_states_mass_mₑ": 6.8, "effective_density_of_conduction_states_at_300_K_per_cm3": 4.4e+20, "conduction_bottom_at": "zone-boundary point k = (0.5, 0.5, 0)", "distance_to_the_next_conduction_band_eV": 0.0, "hole_mass_mₑ": 23, "hole_masses_by_direction_mₑ": {"at 18° from a": 18, "along b": 18, "at 18° from the normal to the ab plane": "over 50"}, "hole_density_of_states_mass_mₑ": 11, "effective_density_of_valence_states_at_300_K_per_cm3": 8.9e+20, "valence_top_at": "zone-boundary point k = (1, 0, 0)", "distance_to_the_next_valence_band_eV": 0.0}, "structure": {"cell": {"a": 13.093, "b": 6.597, "c": 13.33, "beta": 104.22}, "sites": [["C", "8f", 0.0536, 0.2417, 0.0695], ["C", "8f", 0.067, 0.4752, 0.704], ["C", "8f", 0.0962, 0.4342, 0.1195], ["C", "8f", 0.1122, 0.2917, 0.7442], ["C", "8f", 0.1724, 0.4687, 0.5789], ["C", "8f", 0.184, 0.1958, 0.6995], ["C", "8f", 0.2159, 0.2853, 0.6176], ["H", "8f", 0.0451, 0.0275, 0.4391], ["H", "8f", 0.091, 0.2255, 0.8106], ["H", "8f", 0.1967, 0.456, 0.0163], ["H", "8f", 0.2164, 0.0512, 0.73], ["H", "8f", 0.2244, 0.2862, 0.4137], ["O", "4e", 0, 0.4232, 0.25], ["O", "8f", 0.0212, 0.1545, 0.3968], ["O", "8f", 0.0882, 0.8296, 0.4984]], "relaxed_in": "r²SCAN+rVV10", "starting_structure": "a measured one from the Crystallography Open Database"}, "ground_state": {"method": "r²SCAN+rVV10", "program": "dft", "energy_above_hull_meV_per_atom": 220, "magnetic_order": "none"}, "notes_on_the_results": {"notes": ["Electrons, whose edge lies at the zone-boundary point k = (0.5, 0.5, 0): 2.85 mₑ along b, 4.10 along c and 180 normal to the bc plane, with a harmonic mean of 4.99. Their density-of-states mass, with all bands and valleys, is 6.75 mₑ. At the edge's own wavevector, the next band lies 0.20 eV higher. Among the states within 0.1 eV of the edge, that vertical distance falls to zero.", "Holes, whose edge lies at the zone-boundary point k = (1, 0, 0): 17.9 mₑ at 18° from a, 18.4 along b and 53 at 18° from the normal to the ab plane, with a harmonic mean of 23.3. Their density-of-states mass, with all bands and valleys, is 10.8 mₑ. At the edge's own wavevector, the next band lies 0.04 eV lower. Among the states within 0.1 eV of the edge, that vertical distance falls to zero.", "The remaining notes are on the crystal's structure and ground state.", "Its volume ends 8% smaller than in the measured structure from which it began. The calculation leaves out thermal and zero-point expansion."], "on_the_method": {"known_error": "We have no test on crystals of molecules or on bands as narrow as its electrons' and holes', whose masses depend strongly on the functional, and whose real carriers often hop as small polarons."}}, "run_times": {"this_property": ["r²SCAN+rVV10 single point with band energies, 5 runs (58 atoms, 24 k-points): from 8 s (bands at 36 k-points) to 28 s (bands at 320 k-points) on 16 vCPUs, summing to 1.9 min.", "BoltzTraP2, band interpolation and Boltzmann transport (58 atoms, 6 bands, 297 irreducible k-points): 4 s on 4 vCPUs (Intel Xeon).", "Together these used 30 vCPU-minutes."]}}